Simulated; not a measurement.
{"formula": "LaPt3As", "space_group": "P4/nmm", "property": "electric field gradients and quadrupole couplings", "method": {"name": "r²SCAN", "program": "dft", "known_error": "In our tests on 74 crystals, 83 quadrupole couplings of various elements lay typically 10% from the measured ones, and within 25% four times in five, though small ones can be far off."}, "notes": ["The gradients are for atoms at rest. Vzz is the tensor's principal value of largest size. A coupling is the size of eQVzz/h, for the isotope's tabulated quadrupole moment Q (Stone, IAEA, INDC(NDS)-0833, 2021). A site's number counts its element's sites in the structure's order.", "Spin–orbit coupling is left out, which can move the gradients at and beside Pt. In our tests it moved some heavy elements' by next to nothing, and Bi's in Bi₂Se₃ by over half."], "caution": "Some of these results are doubtful; see the notes after them.", "values": {"sites": {"La": {"Vzz_1e21_V_per_m2": 0.25, "asymmetry": 0.0, "isotope": "139La", "quadrupole_coupling_size_MHz": 1.24, "highest_NQR_line_MHz": 0.265}, "Pt1": {"Vzz_1e21_V_per_m2": null}, "Pt2": {"Vzz_1e21_V_per_m2": null}, "As": {"Vzz_1e21_V_per_m2": 2.27, "asymmetry": 0.0, "Vzz_axis": "along c (towards a neighbouring Pt)", "isotope": "75As", "quadrupole_coupling_size_MHz": 17.0, "highest_NQR_line_MHz": 8.52}}}, "structure": {"origin_choice": 2, "cell": {"a": 5.828, "c": 5.694}, "sites": [["La", "2a", 0.75, 0.25, 0], ["Pt", "2c", 0.25, 0.25, 0.1617], ["Pt", "4e", 0, 0, 0.5], ["As", "2c", 0.25, 0.25, 0.7415]], "relaxed_in": "r²SCAN", "starting_structure": "a calculated one, made by putting other elements into a structure from the Materials Project or the Crystallography Open Database and relaxing it with the learned potential PET-OMat"}, "ground_state": {"method": "r²SCAN", "program": "dft", "energy_above_hull_meV_per_atom": 36, "magnetic_order": "none"}, "notes_on_the_results": {"notes": ["In 10²¹ V/m², Vzz comes out as −22.8 (asymmetry 0.00) at Pt1 and +3.59 (asymmetry 0.66) at Pt2. That isn't given as a value, since it's what is left of large parts that cancel, on which our codes have disagreed.", "By Löwdin's projections, As's p orbital along the axis of Vzz holds 1.18 electrons, and the two across it 1.23 each on average. These counts move charge from anions to cations, so they compare only between sites with like neighbours, and to about 0.03 electron. In our tests an imbalance of under 0.2 electron followed the gradient poorly.", "At La, a coarser mesh of k-points may change the gradient by up to a quarter, or by 0.04 × 10²¹ V/m² where it is small."]}, "run_times": {"this_property": ["r²SCAN single point with electric field gradients (10 atoms, 1,960 k-points): 24 s on 16 vCPUs (AMD EPYC).", "r²SCAN single point with electric field gradients (10 atoms, 972 k-points): 48 s on 4 vCPUs (AMD EPYC).", "r²SCAN single point (10 atoms, 432 k-points): 34 s on 4 vCPUs (AMD EPYC).", "Together these used 12 vCPU-minutes."]}}